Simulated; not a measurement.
{"material": "amorphous Hf₆₇Lu₁₈Ta₉La₆ oxide", "family": "amorphous high-κ oxides", "design": {"base": "Hf", "second": "La", "second_percent": 6, "third": "Ta", "third_percent": 9, "fourth": "Lu", "fourth_percent": 18, "nitrogen": 0}, "nominal_atomic_percent": {"Hf": 22.91, "La": 2.05, "Lu": 6.15, "O": 65.81, "Ta": 3.08}, "method": "The learned potential PET-MAD-S 1.6 cooled 6 melts of about 100 atoms (starting temperature 4100 to 4500 K) at 91 to 290 K/ps, with its pressure corrected to DFT's, to 45% of their starting temperature, and then to 300 K in a few ps. r²SCAN+rVV10 then relaxed each glass's atoms and volume at 0 K. Springs kept the hot anions from pairing. So fast a quench leaves more disorder than a real glass has, and the composition may really crystallise or unmix. VASP then calculated the cells in r²SCAN+rVV10 at one k-point, without spin. A cell counts as relaxed if no force is over 0.15 eV/Å. A learned potential proposes how the ions follow a strain or a field, and directions in which it slides are pinned. That can leave one cell's modulus a fifth too high. The moduli are Voigt's averages, an upper bound. Neighbours are counted within 1.32 times the cation's usual distance to its three nearest anions, and their means are over the cations. The mean bond length averages each kind of bond's median. The formation energy is from the elements' crystals and molecules, whose runs had their own cutoff and k-meshes, with no correction. The electrons' responses are plain r²SCAN's. The spectrum is of independent electrons on a finer mesh, with the empty bands raised by HSE06's shift. Tauc's line is fitted where α is 30,000 to 200,000 per cm, and no gap is given where it ends well below the cells' lowest transitions. The index is at 633 nm, from ε∞ in a finite field, with that spectrum's dispersion.", "check_against_measurements": {"summary": "Against measurements on dense films and bulk glasses of oxides and oxynitrides, this method's mean error, and its root-mean-square error in a change, were: density 1% low and 5% (45 cases); Young's modulus 18% low and 21% (29 cases); index 1% high and 3% (34 cases); dielectric constant κ 3% low and 37% (76 cases); Tauc gap 13% low and 23% (31 cases, and 1 with no value). Over amorphous materials of all sorts, they were 1% high and 2% for 50 bond lengths, and 1% high and 13% for 53 coordination numbers. No formation energy or thermal conductivity was compared.", "properties": {"density": {"bar": "met", "least_change_taken_as_resolved": "12%"}, "Young's modulus": {"bar": "missed, with an error in a change of 21% (23% among films), against a bar of 11% and 64% for predicting no change", "least_change_taken_as_resolved": "26%"}, "refractive index": {"bar": "missed, with an error in a change of 4.1% among films, against a bar of 3.5% and 19% for predicting no change", "least_change_taken_as_resolved": "7%"}, "dielectric constant κ": {"bar": "missed, with an error in a change of 37% (45% among films), against a bar of 15% and 90% for predicting no change", "least_change_taken_as_resolved": "57%"}, "Tauc gap": {"bar": "missed, with an error in a change of 23%, against a bar of 9% and 39% for predicting no change", "least_change_taken_as_resolved": "26%"}, "mean bond length": {"bar": "missed, with an error in a change of 2.7% among films, against a bar of 2% and 22% for predicting no change", "least_change_taken_as_resolved": "4%"}, "mean coordination number": {"bar": "missed, with an error in a change of 13% (15% among films), against a bar of 10% and 69% for predicting no change", "least_change_taken_as_resolved": "17%"}}}, "density_g_per_cm3": {"mean": 9.151, "standard_error": 0.07, "cells": 6}, "youngs_modulus_gpa": {"mean": 135.074, "standard_error": 7.248, "cells": 6}, "refractive_index": {"mean": 2.079, "standard_error": 0.01, "cells": 4}, "static_dielectric_constant": {"mean": 19.187, "standard_error": 0.666, "cells": 4}, "tauc_gap_ev": {"mean": 5.314, "standard_error": 0.068, "cells": 4}, "mean_coordination": {"mean": 6.383, "standard_error": 0.035, "cells": 6}, "mean_bond_length_angstrom": {"mean": 2.146, "standard_error": 0.004, "cells": 6}, "formation_energy_ev_per_atom": {"mean": -3.686, "standard_error": 0.007, "cells": 6}, "reuss_lower_bound_on_youngs_modulus_gpa": 117.012, "neighbours": {"Hf": {"O": {"number": 6.261, "median_distance_angstrom": 2.097}}, "La": {"O": {"number": 7.667, "median_distance_angstrom": 2.51}}, "Lu": {"O": {"number": 6.838, "median_distance_angstrom": 2.265}}, "O": {"Hf": {"number": 2.176, "median_distance_angstrom": 2.097}, "La": {"number": 0.232, "median_distance_angstrom": 2.51}, "Lu": {"number": 0.637, "median_distance_angstrom": 2.265}, "Ta": {"number": 0.267, "median_distance_angstrom": 1.954}}, "Ta": {"O": {"number": 5.579, "median_distance_angstrom": 1.954}}}, "spectrum": {"note": "Near and below the gap it includes the defect states that so fast a quench leaves.", "photon_energy_ev": [4.3, 4.8, 5.3, 5.8, 6.3, 6.8, 7.3, 7.8, 8.3], "epsilon_2": [0.0, 0.0, 0.039, 0.342, 1.24, 2.684, 3.971, 4.871, 5.187]}, "notes_on_the_results": {"remarks": ["1 of the 6 melts showed Bragg peaks at first, and ended amorphous only when cooled again, faster.", "HSE06's highest filled and lowest empty levels at Γ, which may be a defect's, lie 4.97, 5.11, 5.18, 5.42 eV apart in the cells. It puts the six levels on each side of the gap 1.14 eV further apart, on average, than r²SCAN does.", "Tauc's line is fitted to the cells' mean r²SCAN spectrum of independent electrons, raised by that much, where α is 30,000 to 200,000 cm⁻¹. α first reaches 10,000 cm⁻¹ at 5.45 eV and 100,000 cm⁻¹ at 6.15 eV.", "The cells' own indices are 2.053, 2.091, 2.100, 2.073, and those cells' mean density is 9.163 g/cm³."]}, "run_times": ["melt and quench on the learned potential PET-MAD-S 1.6 (with VASP's single points, to correct its pressure), 6 runs (97 to 103 atoms): 4,805 to 10,837 s each on 4 vCPUs (AMD EPYC, Intel Xeon).", "r²SCAN+rVV10 relaxation in VASP, 6 runs (97 to 103 atoms): 922 to 7,619 s each on 16 vCPUs (AMD EPYC, Intel Xeon).", "r²SCAN response to a field in VASP, 4 runs (97 to 102 atoms): 1,913 to 4,032 s each on 16 vCPUs (AMD EPYC, Intel Xeon).", "r²SCAN+rVV10 force constants in VASP, 4 runs (97 to 102 atoms): 1,581 to 2,557 s each on 16 vCPUs (AMD EPYC, Intel Xeon).", "r²SCAN+rVV10 elastic constants in VASP, 6 runs (97 to 103 atoms): 1,265 to 2,853 s each on 16 vCPUs (AMD EPYC, Intel Xeon).", "HSE06 levels in VASP, 4 runs (97 to 102 atoms): 390 to 707 s each on 16 vCPUs (AMD EPYC).", "r²SCAN optical spectrum in VASP, 4 runs (97 to 102 atoms): 797 to 1,792 s each on 16 vCPUs (AMD EPYC, Intel Xeon)."]}